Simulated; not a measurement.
{"defect": "interstitial Cl", "place": "2.5 Å into the amorphous SiO₂ from interface 2, Si₃N₄ under SiO₂", "stack": "SiO₂ on Si₃N₄", "series": ["an interstitial at one place by the interface (at atom O250) in a stack of SiO₂ on Si₃N₄, by its element"], "model": "The clean cell has 264 atoms and is 11.3 × 11.3 Å in the plane. It repeats 14 Å of amorphous Si₃N₄ and 12 Å of amorphous SiO₂, with no vacuum. The two glasses are one small, fully bonded network, of about 2.8 g/cm³ in the nitride and 2.3 in the oxide. 7% of the nitride's atoms are H, which its band edges and permittivity leave out. The cell is one of 48 networks that were annealed by switching bonds under a model of springs, with 11 H atoms on chosen sorts of site. The learned potential PET-MAD relaxed the lowest, and r²SCAN chose among eight for a low energy, a clean gap and a usual density. The cell was aged until 47 anneals and pushes with PET-MAD proposed nothing that r²SCAN put 0.01 eV lower. r²SCAN then relaxed its atoms and its period. A real interface has many local structures, and this is only one.", "method": "Plane-wave PAW DFT in our DFT code, with waves that fade out about a cutoff of 510 eV and end at 561, the one k-point (¼, ¼, ¼) and 0.01 eV of Gaussian smearing. The meta-GGA r²SCAN and the screened hybrid HSE06 each relaxed all the atoms, at a fixed lattice. The learned potential PET-MAD, which knows no charge, relaxed 82 starts near this site and proposed 30 forms. Rough neutral single points, and then the relaxed states' orbitals, suggested which charges could be stable with the Fermi level between about -1.6 and 5.1 eV on HSE06's scale below. No charge past ±4 was tried, nor past ±2 in a cell that differs from the clean one only by an O atom or an added H. r²SCAN relaxed the likeliest forms, and some that were built by rule, with the charge +3, +2, +1, 0 or −1. In each charge that it held, it also relaxed any new form among the lowest two that another learned potential found from those forms and 32 or more distortions. That search had two rounds, whose starts and forms are counted together, repeats included. The second had more and other distortions, and handed up to twice as many forms to r²SCAN. HSE06 relaxed the lowest of them and further starts, with the charge +1, 0 or −1. Each charge's lowest state was then solved again, in every functional, with a free spin and a search for lower electronic states. A charge counts only if it stays at the defect. Its periodic images are removed by this study's own solution of Komsa and Pasquarello's model, with a Gaussian charge and a fitted dipole between layers of calculated permittivity, lined up at the far atoms. As a check, HSE06 relaxed each state again in a cell of twice the area, without that search. A layer's band edges are calculated apart, in the same functional on a k-mesh, and lined up by the potential at its inner atoms. They are the bulk material's, and lack a thin layer's confinement, though a monolayer's are those of the lone sheet. A crystal's have r²SCAN's shift from spin–orbit coupling, which nothing else has, and a glass's lie in the tails of its bands. No energy has vibrations or temperature.", "known_errors": "Against 10 measured levels of dangling bonds at Si and SiC under SiO₂, HSE06 was 0.58 eV off on average (28% of the gap). That failed our check, as it did no better between like cases than predicting no change. On Si its +1/0 levels were on average 0.31 eV too low (28%), and its 0/−1 levels 0.13 eV too high (12%). On SiC those of a C adatom over a second-layer C, which may not be the measured centre, were 2.01 eV too high (62%). Against 46 measured levels of main-group defects in bulk crystals, placed in the middle of such stacks' channels, HSE06 gave a value for 43, and was 0.13 eV off on average (7% of the gap). That missed our marks, but beat predicting no change between like cases. Against 24 measured levels of transition metals placed likewise, HSE06 was 0.18 eV off on average (13% of the gap). That passed our check. Against 9 measured levels in insulators, which are less surely assigned, HSE06 gave a value for 7, and was 0.54 eV off on average (8% of the insulator's calculated gap), mostly too low. That missed our marks, but beat predicting no change between like cases. Against 36 measured valence offsets at insulators, HSE06 was 0.73 eV off on average (36% of their size), mostly too low. That missed our marks, but beat predicting no change between like cases. HSE06's isotropic hyperfine couplings were a median of 22% from 9 measured ones. That missed our marks, but beat predicting no change between like cases. This stack's HSE06 barrier for holes from amorphous Si₃N₄ into amorphous SiO₂, as a mean over its interfaces, is 0.28 eV (11%) under one laboratory's measurement. At the nitride's K centre (a dangling bond on Si with three N behind it), HSE06 had the neutral's spin on that Si, as measured, at 6 of 6 sites, and the measured negative U at 2 of 6 sites (with no value at 1). The mean of its two levels was 1.22 eV too low (27% of the gap). This is no independent check. A 4×4 k-mesh moved r²SCAN's formation energies of seven defects by up to 0.03 eV (about 1%) in a stack on Si that is 12 Å wide, and a Si vacancy's by 0.18 eV (about 5%) in one of 11 Å. The search for forms had one round unless the method says two, and it can miss a lower one, above all in a glass. After one round, a harder search put some charge over 0.1 eV lower in r²SCAN in 18 of 70 random defects, by 0.55 eV on average (19% of those formation energies) and up to 1.3. After two, a third round did so in 8 of 50 others, by 0.47 eV on average (23% of those formation energies) and up to 1.0. A state with fewer than two unpaired electrons had our DFT code's light search for lower electronic states, and its standard one lowered none of 180 such states. In 139 defects, VASP's r²SCAN levels on the same structures differed by 0.02 eV on average (0.8% of the first layer's HSE06 gap).", "notes": ["The defect may have further levels in its own layer's wider gap, since a charge whose orbital lies in the bands of amorphous Si₃N₄ can't be kept on it here.", "In charge +1 it lies 1.4 Å into the amorphous SiO₂ from interface 2, Si₃N₄ under SiO₂."], "conventions": "Edges, levels and orbitals count from each functional's own valence edge of amorphous Si₃N₄, where that layer comes nearest to the defect. A formation energy has the Fermi level there, and exchanges atoms with Cl₂ molecules. Atoms keep their numbers in the clean stack. The near atoms' places count from the defect's centre, with z across the layers. Each is at its periodic image nearest that, so a bond may cross the cell's edge. An IAO charge is an atom's charge in our DFT code's intrinsic atomic orbitals. A distortion includes any shift of whole layers against each other, which so small a cell can exaggerate.", "band_edges_eV": {"HSE06": {"amorphous Si₃N₄": {"valence": 0.0, "conduction": 4.44}, "amorphous SiO₂": {"valence": -2.34, "conduction": 5.13}}, "HISS": {"amorphous Si₃N₄": {"valence": 0.0, "conduction": 5.27}, "amorphous SiO₂": {"valence": -2.56, "conduction": 5.98}}, "TASK": {"amorphous Si₃N₄": {"valence": 0.0, "conduction": 4.51}, "amorphous SiO₂": {"valence": -2.3, "conduction": 6.2}}, "r²SCAN": {"amorphous Si₃N₄": {"valence": 0.0, "conduction": 3.55}, "amorphous SiO₂": {"valence": -2.12, "conduction": 4.25}}}, "lowest held charges as the Fermi level rises through the gap of amorphous Si₃N₄": {"HSE06": ["+1", "0", "−1"], "HISS": ["+1", "0", "−1"], "TASK": ["0", "−1"], "r²SCAN": ["0", "−1"]}, "charge_transition_levels": [{"charges": "+1/0", "eV": {"HSE06": 0.36, "HISS": 0.63, "TASK": -0.31, "r²SCAN": -0.42}, "against amorphous Si₃N₄": {"in the gap": ["HSE06", "HISS"], "under the valence edge": ["TASK", "r²SCAN"]}, "in_HSE06": {"both_charges_can_be_the_lowest": true, "mass_weighted_distortion_angstrom_root_u": 7.8, "note": "The two charges differ in their bonds, so the distortion and any relaxation energy include that rebonding, which may have a barrier.", "from the edges of amorphous Si₃N₄, eV": {"over_valence": 0.36, "under_conduction": 4.08}, "from the edges of amorphous SiO₂, eV": {"over_valence": 2.71, "under_conduction": 4.77}, "at the fixed atoms of charge +1": {"vertical_level_eV": 3.62, "relaxation_energy_eV": 3.26}, "eV in a cell of twice the area": 0.33}}, {"charges": "0/−1", "eV": {"HSE06": 1.22, "HISS": 1.76, "TASK": 0.61, "r²SCAN": 0.62}, "against amorphous Si₃N₄": {"in the gap": ["HSE06", "HISS", "TASK", "r²SCAN"]}, "in_HSE06": {"both_charges_can_be_the_lowest": true, "mass_weighted_distortion_angstrom_root_u": 5.6, "note": "The two charges differ in their bonds, so the distortion and any relaxation energy include that rebonding, which may have a barrier.", "from the edges of amorphous Si₃N₄, eV": {"over_valence": 1.22, "under_conduction": 3.23}, "from the edges of amorphous SiO₂, eV": {"over_valence": 3.56, "under_conduction": 3.91}, "at the fixed atoms of charge 0": {"vertical_level_eV": 2.62, "relaxation_energy_eV": 1.4}, "at the fixed atoms of charge −1": {"vertical_level_eV": 0.02, "relaxation_energy_eV": 1.19}, "eV in a cell of twice the area": 1.22}}], "U = E(q+1) + E(q−1) − 2E(q), in eV, by q": {"0": {"HSE06": 0.85, "HISS": 1.13, "TASK": 0.91, "r²SCAN": 1.04}}, "charge_states": [{"charge": "+1", "formation_energy_eV": {"HSE06": 1.84, "HISS": 1.46, "r²SCAN": 2.26}, "in_HSE06": {"net_spin_moment_mu_B": 0, "atoms": [{"atom": "Cl265", "bonds_angstrom": {"N29": 1.773}, "iao_charge": 0.21}], "new_bonds_angstrom": {"N29–Cl265": 1.77}, "largest_move_of_a_host_atom_angstrom": {"within 5 Å": 0.41, "beyond": 0.18}, "localised_orbitals": [{"eV": 2.84, "spin": "both", "filling": 0.0, "share_on_the_near_atoms": 0.89, "largest_shares": {"Cl265": 0.46, "N29": 0.3}}], "included_correction_for_periodic_images_eV": 0.12, "near_atoms_angstrom": {"Cl265": [0.29, 0.02, 1.14], "O216": [-2.39, -0.44, 0.4], "O218": [0.33, -2.18, -1.48], "O206": [0.36, 2.02, -1.85], "N29": [0.43, 1.01, 2.61], "O215": [-1.07, -2.52, 0.89], "O237": [-0.17, 2.86, 0.54], "O240": [2.28, -0.31, -1.91], "O228": [2.45, 1.49, 0.93], "Si130": [-2.09, -1.49, 1.6], "Si187": [-0.3, -3.24, -0.37], "Si149": [-0.39, 2.59, 2.09], "Si116": [1.7, -1.78, -2.33], "O250": [-1.43, -0.83, 2.96], "Si189": [0.6, 3.27, -0.83], "O231": [2.47, -2.2, 0.93], "Si179": [2.21, 1.24, 2.48]}}, "change of HSE06's formation energy in a cell of twice the area, eV": 0.02, "higher_forms_without_the_electronic_search": {"r²SCAN": [{"eV_higher": 0.18, "net_spin_moment_mu_B": 0, "new_bonds_angstrom": {"N57–Cl265": 1.75}}, {"eV_higher": 0.23, "net_spin_moment_mu_B": 0}, {"eV_higher": 0.68, "net_spin_moment_mu_B": 0, "new_bonds_angstrom": {"N57–Cl265": 1.77}}, {"eV_higher": 1.45, "net_spin_moment_mu_B": 0, "new_bonds_angstrom": {"Si137–Cl265": 2.34}}, {"eV_higher": 2.88, "net_spin_moment_mu_B": 0, "new_bonds_angstrom": {"Si132–Cl265": 2.14, "O250–Cl265": 1.65}, "broken_bonds_angstrom": {"Si132–O250": 3.06}}]}}, {"charge": "0", "formation_energy_eV": {"HSE06": 2.21, "HISS": 2.09, "r²SCAN": 1.84}, "in_HSE06": {"net_spin_moment_mu_B": 1, "atoms": [{"atom": "Cl265", "bonds_angstrom": {}, "iao_charge": -0.05}], "largest_move_of_a_host_atom_angstrom": {"within 5 Å": 0.18, "beyond": 0.09}, "hirshfeld_spins": {"Cl265": 0.78, "O216": 0.12}, "hyperfine_couplings_MHz": [{"atom": "Cl265", "isotope": "Cl-35", "isotropic": 15.6, "principal_values": [-135.2, -134.7, 316.6]}, {"atom": "O216", "isotope": "O-17", "isotropic": -91.7, "principal_values": [-135.9, -69.8, -69.5]}, {"atom": "O228", "isotope": "O-17", "isotropic": -20.2, "principal_values": [-27.8, -16.4, -16.3]}, {"atom": "O240", "isotope": "O-17", "isotropic": -8.8, "principal_values": [-13.1, -6.7, -6.7]}], "localised_orbitals": [{"eV": -1.54, "spin": "up", "filling": 1.0, "share_on_the_near_atoms": 0.47, "largest_shares": {"Cl265": 0.34}}, {"eV": -1.23, "spin": "down", "filling": 1.0, "share_on_the_near_atoms": 0.35, "largest_shares": {"Cl265": 0.25}}, {"eV": 1.47, "spin": "down", "filling": 0.0, "share_on_the_near_atoms": 0.96, "largest_shares": {"Cl265": 0.75, "O216": 0.12}}], "included_correction_for_periodic_images_eV": 0.0, "near_atoms_angstrom": {"Cl265": [0.0, 0.0, 0.0], "O216": [-2.35, -0.41, 0.42], "O206": [0.38, 2.1, -1.86], "O228": [2.26, 1.42, 0.95], "O215": [-1.07, -2.55, 0.85], "O218": [0.32, -2.39, -1.63], "O237": [-0.15, 2.86, 0.64], "Si130": [-2.03, -1.49, 1.61], "O240": [2.25, -0.39, -1.95], "N29": [0.41, 1.18, 2.99], "O250": [-1.3, -0.83, 2.9], "Si187": [-0.31, -3.28, -0.39], "Si149": [-0.36, 2.53, 2.21], "O231": [2.43, -2.18, 0.9], "Si189": [0.58, 3.28, -0.74], "Si116": [1.7, -1.87, -2.38], "Si179": [2.04, 1.23, 2.54]}}, "change of HSE06's formation energy in a cell of twice the area, eV": -0.02, "higher_forms_without_the_electronic_search": {"r²SCAN": [{"eV_higher": 0.06, "net_spin_moment_mu_B": 1}, {"eV_higher": 1.3, "net_spin_moment_mu_B": 1, "new_bonds_angstrom": {"Si137–Cl265": 2.31}}]}}, {"charge": "−1", "formation_energy_eV": {"HSE06": 3.42, "HISS": 3.85, "r²SCAN": 2.46}, "in_HSE06": {"net_spin_moment_mu_B": 0, "atoms": [{"atom": "Cl265", "bonds_angstrom": {"Si130": 2.373}, "iao_charge": -0.52}], "new_bonds_angstrom": {"Si130–Cl265": 2.37}, "largest_move_of_a_host_atom_angstrom": {"within 5 Å": 0.38, "beyond": 0.28}, "localised_orbitals": [{"eV": 0.15, "spin": "both", "filling": 1.0, "share_on_the_near_atoms": 0.89, "largest_shares": {"Cl265": 0.57, "O250": 0.1}}, {"eV": 0.55, "spin": "both", "filling": 1.0, "share_on_the_near_atoms": 0.97, "largest_shares": {"Cl265": 0.78}}, {"eV": 0.72, "spin": "both", "filling": 1.0, "share_on_the_near_atoms": 0.95, "largest_shares": {"Cl265": 0.69, "N29": 0.12}}], "included_correction_for_periodic_images_eV": 0.19, "near_atoms_angstrom": {"Cl265": [0.14, -0.39, 0.63], "O216": [-2.51, -0.48, 0.27], "O206": [0.3, 1.95, -1.82], "Si130": [-1.85, -1.35, 1.49], "O237": [-0.14, 2.77, 0.66], "O228": [2.3, 1.45, 0.98], "O218": [0.27, -2.37, -1.64], "O240": [2.21, -0.37, -1.95], "O215": [-1.25, -2.73, 0.83], "Si189": [0.56, 3.17, -0.74], "Si187": [-0.34, -3.28, -0.39], "N29": [0.45, 1.22, 3.1], "O250": [-1.34, -0.8, 2.99], "Si149": [-0.35, 2.5, 2.23], "Si116": [1.65, -1.86, -2.36], "O231": [2.51, -2.21, 0.88], "Si179": [2.05, 1.23, 2.54]}}, "change of HSE06's formation energy in a cell of twice the area, eV": -0.01, "higher_forms_without_the_electronic_search": {"r²SCAN": [{"eV_higher": 0.67, "net_spin_moment_mu_B": 0, "new_bonds_angstrom": {"Si92–Cl265": 2.11}, "broken_bonds_angstrom": {"N3–Si92": 3.29}}, {"eV_higher": 0.97, "net_spin_moment_mu_B": 0, "new_bonds_angstrom": {"Si137–Cl265": 2.22}}]}}], "charges_tried_and_not_held": {"r²SCAN": {"+3": "a hole lay in the stack's own filled states, wholly or in part", "+2": "a hole lay in the stack's own filled states, wholly or in part"}}, "agreement_of_the_functionals": {"formation_energies_of_one_sign": "3 of 3"}, "run_times": ["r²SCAN relaxation in our DFT code (264 atoms): 37 s on 16 vCPUs (AMD EPYC).", "search of the defect's forms with the learned potential PET-MAD, 2 runs (265 atoms): 688 to 721 s each on 16 vCPUs (AMD EPYC).", "r²SCAN single point with a search for lower states in our DFT code (264 atoms): 89 s on 16 vCPUs (AMD EPYC).", "r²SCAN rough single points on the proposed forms in our DFT code, 5 runs (265 atoms): 96 to 131 s each on 16 vCPUs (AMD EPYC 9755, Intel Xeon 6975P-C).", "r²SCAN relaxation in our DFT code, 27 runs (265 atoms): 10 to 26 s each on one H100.", "relaxations with a learned potential, and not DFT, 6 runs (265 atoms): 9 to 18 s each on one shared H100.", "r²SCAN single point with a search for lower states in our DFT code, 3 runs (265 atoms): 10 to 15 s each on one H100.", "HSE06 relaxation in our DFT code (264 atoms): 22 s on one H200.", "HSE06 single point with a search for lower states in our DFT code (264 atoms): 29 s on one H200.", "HSE06 relaxation in our DFT code, 6 runs (265 to 529 atoms): 20 to 73 s each on one H100.", "HSE06 single point with a search for lower states in our DFT code, 6 runs (265 atoms): 31 to 59 s each on one H100.", "HISS single point with a search for lower states in our DFT code, 3 runs (265 atoms): 43 to 51 s each on one H100.", "HISS single point with a search for lower states in our DFT code (264 atoms): 62 s on one H200.", "TASK single point with a search for lower states in our DFT code, 3 runs (265 atoms): 11 to 13 s each on one H100.", "TASK single point with a search for lower states in our DFT code (264 atoms): 92 s on 16 vCPUs (AMD EPYC).", "HSE06 relaxation in our DFT code (528 atoms): 490 s on 60 vCPUs (Intel Xeon)."]}